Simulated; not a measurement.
{"formula": "CaP4O11", "space_group": "Cmce", "property": "point defect", "of": {"defect": "Y on Ca's site"}, "method": {"name": "HSE06 supercell at one k-point, with the atoms held where r²SCAN left them after a search in PBEsol, and corrected for its size", "program": "VASP 6.6.1, with our DFT code for the band gap and the permittivities, and pydefect 0.10.1 for the correction"}, "notes": ["Charges from +1 to −1 were calculated, in a supercell of 128 atoms whose images lie 12.2 Å apart. There, at one mean-value k-point, away from Γ, VASP relaxed eleven defect structures with PBEsol, and then, with r²SCAN, the best at each charge that the defect held. A relaxation stops, often at its first step in the second functional, once it is predicted to gain under 4 meV more in the first or 8 meV in the second, and that gain is counted. One that runs out of steps may have up to 50 meV left. The size correction (after Kumagai and Oba) uses a static permittivity of 3.9 to 5.7 by axis.", "This Y has its usual valence at a charge of +1, so at −1 the last electrons may be trapped on the host's atoms beside it. Only the nearest neighbours are listed, so longer bonds may be left out.", "The remaining notes are on the crystal's structure and ground state.", "The gap in r²SCAN is typically 20 to 30% too narrow, by our tests."], "caution": "Some of these results are doubtful; see the notes after them.", "values": {"host_band_gap_eV": 7.4, "stable_charges": null, "transition_levels": [{"charges": "+1/-1", "above_valence_band_eV": null, "below_conduction_band_eV": null}]}, "structure": {"cell": {"a": 12.715, "b": 12.182, "c": 12.708}, "sites": [["Ca", "8f", 0, 0.2335, 0.0281], ["P", "8d", 0.1792, 0, 0], ["P", "8f", 0, 0.094, 0.2876], ["P", "16g", 0.1736, 0.0619, 0.6622], ["O", "8e", 0.25, 0.3905, 0.25], ["O", "8f", 0, 0.1339, 0.3969], ["O", "8f", 0, 0.1667, 0.1958], ["O", "16g", 0.0979, 0.0096, 0.2697], ["O", "16g", 0.1251, 0.1047, 0.9788], ["O", "16g", 0.1266, 0.1502, 0.601], ["O", "16g", 0.2386, 0.0238, 0.403]], "relaxed_in": "r²SCAN", "starting_structure": "a calculated one from the Materials Project"}, "ground_state": {"method": "r²SCAN", "program": "our DFT code", "energy_above_hull_meV_per_atom": 0, "magnetic_order": "none"}, "notes_on_the_results": {"notes": ["VASP then ran HSE06 on three of the defect's structures and on the perfect cell, with the atoms held. Those are the states that were stable in r²SCAN or might become so, and the hybrid hasn't tested any other charge. The valence-band top is the perfect cell's highest level, moved by r²SCAN's step from its k-point to the true top, and the gap of 7.4 eV is HSE06's by our DFT code.", "The study in r²SCAN has these doubts. At a charge of −1, but for the move of the conduction-band bottom to HSE06's, electrons are bound hardly more deeply than in the perfect crystal, if at all, and may lie on the host. So that charge isn't counted. Whether a charge more negative than +1 is stable isn't known, since that turns on an energy that this method can't give. The hybrid ran only on its structures, so a level beside a charge of −1 isn't settled here either.", "As the Fermi level rises through the gap, the defect's charge seems to go from +1 to −1. (+1/−1) isn't settled, and came out 5.15 eV above the valence-band top and 2.25 eV below the conduction-band bottom. It takes more than one electron at once (negative U), and there the charge 0 lies 1.08 eV higher.", "Counting from the valence-band top, the study from r²SCAN's energies, in the same gap, has (+1/−1) at 5.01 eV. Not all of that study's levels are settled.", "At a charge of +1, it has 6 O at 2.18 to 2.28 Å, where Ca had 6 O at 2.28 to 2.34 Å. At a charge of −1, it has 6 O at 2.18 to 2.33 Å, where Ca had 6 O at 2.28 to 2.34 Å, and 2 O atoms have moved 1.5 to 1.7 Å off their sites.", "At a charge of −1 the extra electrons spread widely from each of the search's usual starting structures that settled in PBEsol, whose conduction band lies too low. So four distorted starting structures were relaxed again at a k-point where that band lies 0.54 eV higher. The lowest structure that kept those electrons localised was relaxed in r²SCAN at the usual k-point, and kept them there too.", "HSE06 often makes so wide a gap too narrow, by a few tenths of an eV or, in the widest, by over 2 eV, so levels may lie further from one edge or both than is given, and one just inside the true gap may be missed."], "on_the_method": {"known_error": "Twenty donors' levels were 0.13 eV from measured ones on average, but the eight deeper than 0.1 eV were 0.3 off and the worst 1.2."}}, "run_times": {"this_property": ["Our DFT code, r²SCAN single point (64 atoms, 16 k-points): 17 s on 16 vCPUs (Intel Xeon).", "Our DFT code, HSE06 single point with band energies (64 atoms, 8 k-points, bands at 1 k-point): 4.5 min on 32 vCPUs (Intel Xeon).", "Our DFT code, r²SCAN single point with band energies (64 atoms, 32 k-points, bands at 4 k-points): 11 s on 16 vCPUs (AMD EPYC).", "Our DFT code, r²SCAN DFPT Γ-point phonons, permittivity and Born charges with their ground state (64 atoms, 16 k-points, further k-points of its own for the field's response): 9.6 min on 16 vCPUs (Intel Xeon).", "pydefect, finite-size charge corrections, 13 runs: 2 to 4 s each on 4 vCPUs (AMD EPYC), summing to 36 s.", "Its runs, timed or not, include those on the perfect crystal, and the semilocal search for the defect's structures."]}}